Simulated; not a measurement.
{"formula": "RhSnS", "space_group": "P2_1/c", "property": "point defect", "of": {"defect": "O on S's site"}, "method": {"name": "HSE06 supercell at one k-point, with the atoms held where r²SCAN left them after a search in PBEsol, and corrected for its size", "program": "VASP 6.6.1, with our DFT code for the band gap and the permittivities, our DFT code for the step to the valence-band top, and pydefect 0.10.1 for the correction", "known_error": "This sort of defect wasn't checked systematically, but donors' levels deeper than 0.1 eV were 0.3 eV from measured ones on average, and anion vacancies' 0.5 eV. Any check of this hybrid's levels against measurement, here or in the notes, used r²SCAN's step from the supercell's highest filled level to the valence-band top. None was repeated with the hybrid's own step, which is used here. That step is calculated in our DFT code, and is taken to be the same in VASP."}, "notes": ["Charges from +2 to −2 were calculated, in a supercell of 72 atoms whose images lie 11.7 Å apart. There, at one mean-value k-point, away from Γ, VASP relaxed 18 defect structures with PBEsol, and then, with r²SCAN, the best at each charge that the defect held. A relaxation stops, often at its first step in the second functional, once it is predicted to gain under 4 meV more in the first or 8 meV in the second, and that gain is counted. One that runs out of steps may have up to 50 meV left. The size correction (after Kumagai and Oba) uses a static permittivity of 30 to 41 by axis.", "An electron that might trap itself beside it wasn't sought. Only the nearest neighbours are listed, so longer bonds may be left out."], "caution": "Some of these results are doubtful; see the notes after them.", "structure": {"cell": {"a": 6.234, "b": 6.208, "c": 6.264, "beta": 111.93}, "sites": [["Rh", "4e", 0.2024, 0.0128, 0.1945], ["Sn", "4e", 0.3516, 0.6319, 0.1272], ["S", "4e", 0.1499, 0.1313, 0.8186]], "relaxed_in": "r²SCAN", "starting_structure": "a calculated one from the Alexandria database"}, "values": {"host_band_gap_eV": 0.55, "stable_charges": [0], "further_charges_may_be_stable": true, "transition_levels": []}, "ground_state": {"method": "r²SCAN", "program": "our DFT code", "energy_above_hull_meV_per_atom": 0, "magnetic_order": "none"}, "notes_on_the_results": {"notes": ["VASP then ran HSE06 on three of the defect's structures and on the perfect cell, with the atoms held. Those are the states that were stable in r²SCAN or might become so, and the hybrid hasn't tested any other charge. The valence-band top is the perfect cell's highest level, moved by HSE06's own step from its k-point to the true top, and the gap of 0.6 eV is HSE06's by our DFT code. These values leave out spin–orbit coupling, which hardly changes the ground state's gap. The step from the perfect cell's highest filled level to the valence-band top is 0.40 eV, by two HSE06 runs in our DFT code on r²SCAN's structures: the perfect supercell at its one k-point, and the crystal's own cell on a k-mesh. Having only one k-point shifts that level, usually downwards through the exact exchange, and counting the step from it cancels that error.", "A charge of −1 isn't counted, since its last carriers may belong to the host, and stay near the defect only in so small a cell. But it may be a real state of the defect.", "As the Fermi level rises through the gap, the defect's charge seems to go from 0 to −1. (0/−1) isn't settled, and came out 0.32 eV above the valence-band top and 0.24 eV below the conduction-band bottom. No positive state was found to be stable in the gap.", "Counting from the valence-band top, the study from r²SCAN's energies, in the same gap, has no level in the gap.", "At a charge of 0, it has 1 Sn at 2.18 Å and 3 Rh at 2.19 to 2.63 Å, where S had 3 Rh at 2.34 to 2.41 Å and 1 Sn at 2.61 Å. At a charge of −1, with one unpaired electron and 77% of the atoms' spin on two Rh, one O and one S, it has 1 Sn at 2.12 Å and 3 Rh at 2.28 to 2.59 Å, where S had 3 Rh at 2.34 to 2.41 Å and 1 Sn at 2.61 Å.", "The remaining notes are on the crystal's structure and ground state.", "In r²SCAN, a gap as narrow as this crystal's is often half the real one, or less."]}, "run_times": {"this_property": ["Our DFT code, r²SCAN single point (12 atoms, 40 k-points): 14 s on 4 vCPUs (Intel Xeon Platinum 8175M).", "Our DFT code, HSE06 single point with band energies, 2 runs (12 atoms, 72 k-points): 3.5 min (bands at 5 k-points) and 3.7 min (bands at 7 k-points) on 16 vCPUs.", "Our DFT code, HSE06 single point (12 atoms, 72 k-points): 1.9 min on 16 vCPUs (AMD EPYC).", "Our DFT code, r²SCAN single point with band energies (12 atoms, 90 k-points, bands at 4 k-points): 6 s on 16 vCPUs (AMD EPYC).", "Our DFT code, r²SCAN DFPT Γ-point phonons, permittivity and Born charges with their ground state (12 atoms, 180 k-points, 8×8×8 k-mesh for the density and further k-points of its own for the field's response): 4.0 min on 16 vCPUs (AMD EPYC).", "pydefect, finite-size charge corrections, 20 runs: 2 to 4 s each on 4 vCPUs, summing to 49 s.", "Our DFT code, HSE06 single point of the perfect supercell for the step to the valence-band top (72 atoms, 1 k-point): 66 s on 16 vCPUs (Intel Xeon).", "Our DFT code, HSE06 single point with band edges for the step to the valence-band top (12 atoms, 100 k-points): 2.8 min on 16 vCPUs (Intel Xeon).", "Its runs, timed or not, include those on the perfect crystal, and the semilocal search for the defect's structures."]}}